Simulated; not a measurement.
{"formula": "Mn2ZrWO8", "space_group": "Cmmm", "property": "dielectric response", "method": {"name": "r²SCAN+U (U = 1.7 eV on Mn and 3 eV on W) finite displacements for the vibrations and the Born charges, by forces and Berry phases, and HSE06 perturbation theory for the electronic permittivity, at 0 K, in its magnetic order and averaged over that order's domains", "program": "dft", "known_error": "In our tests of this method on magnetic insulators in which HSE06 gave a value, most of them with a U, the electronic permittivity was typically 5% from the measured one (12 crystals, whose mean errors reached 10%), and the static one typically 7% (15, many measured at room temperature, whose mean errors reached 21%)."}, "notes": ["Perturbation theory here doesn't take r²SCAN with spin, so the electronic permittivity is HSE06's, on the same structure.", "The indices and the reflectance, at normal incidence, hold well below the gap and above the vibrations, and the polarisability is by Clausius and Mossotti's relation. A single permittivity is a mean over directions, and the single index and the reflectance follow from the mean electronic permittivity. The principal indices are listed lowest first, and the birefringence is their spread.", "Tensors have x along a and y in the plane of a and b, and a Born tensor is that of the atom at its site's listed position, with a row for each direction of the field. An element's sites are numbered in the structure's order.", "The listed frequencies are harmonic, at Γ and transverse, with each degenerate set given once. Stability away from Γ wasn't calculated.", "The values leave out spin–orbit coupling.", "The remaining notes are on the crystal's structure and ground state.", "In our tests on oxides, the gap in r²SCAN with a U missed measured ones by 0.5 eV on average, and was about as often too wide as too narrow.", "r²SCAN+U can choose the wrong magnetic order, or give one to a crystal that really has none."], "caution": "Some of these results are doubtful; see the notes after them.", "structure": {"cell": {"a": 6.522, "b": 7.024, "c": 6.05}, "sites": [["Mn", "4k", 0, 0, 0.2496], ["Zr", "2b", 0.5, 0, 0], ["W", "2c", 0.5, 0, 0.5], ["O", "4g", 0.1834, 0, 0], ["O", "4h", 0.1974, 0, 0.5], ["O", "8n", 0, 0.3158, 0.2704]], "relaxed_in": "r²SCAN+U (U = 1.7 eV on Mn and 3 eV on W)", "starting_structure": "a calculated one from the Alexandria database"}, "values": {"static_permittivity": 28.7, "electronic_permittivity": 5.19, "ionic_permittivity": 23.5, "refractive_index": 2.28, "principal_refractive_indices": [2.02, 2.327, 2.466], "birefringence": 0.446, "reflectance_below_the_gap": 0.152, "electronic_polarisability_Å3_per_formula_unit": 19.3, "static_permittivity_tensor": [[34.3, 0, 0], [0, 14.9, 0], [0, 0, 36.7]], "electronic_permittivity_tensor": [[5.41, 0, 0], [0, 4.08, 0], [0, 0, 6.08]], "born_charges_e": [{"site": "Mn", "mean": 3.66, "tensor": [[3.11, 0, 0], [0, 3.27, 0], [0, 0, 4.6]]}, {"site": "Zr", "mean": 5.78, "tensor": [[6.53, 0, 0], [0, 2.87, 0], [0, 0, 7.94]]}, {"site": "W", "mean": 7.9, "tensor": [[9.26, 0, 0], [0, 5.94, 0], [0, 0, 8.51]]}, {"site": "O1", "mean": -2.48, "tensor": [[-3.55, 0, 0], [0, -1.04, 0], [0, 0, -2.84]]}, {"site": "O2", "mean": -2.67, "tensor": [[-4.71, 0, 0], [0, -0.99, 0], [0, 0, -2.32]]}, {"site": "O3", "mean": -2.68, "tensor": [[-1.37, 0, 0], [0, -2.82, -0.69], [0, -0.58, -3.83]]}], "infrared_active_frequencies_cm-1": [33, 124, 146, 184, 210, 258, 315, 317, 326, 367, 450, 452, 475, 516, 570, 570, 664], "permittivity_that_each_adds": [0.45, 3.34, 1.93, 1.03, 6.29, 0.84, 4.65, 0.67, 0.26, 1.85, 0.01, 0.05, 0.23, 0.1, 1.16, 0.59, 0.05], "other_optical_frequencies_cm-1": [122, 174, 237, 238, 269, 287, 378, 385, 401, 467, 478, 592, 623, 624, 764, 815], "highest_polar_longitudinal_frequency_cm-1": 796}, "ground_state": {"method": "r²SCAN+U", "program": "dft", "energy_above_hull_meV_per_atom": 58, "magnetic_order": "antiferromagnetic"}, "notes_on_the_results": {"notes": ["Of the 23.5 that the ions add to the mean permittivity, 6.29 comes from the vibration at 210 cm⁻¹ (kinetic energy 75% O and 20% Zr), 4.65 from that at 315 cm⁻¹ (41% Zr, 39% O and 13% Mn) and 3.34 from that at 124 cm⁻¹ (43% Mn, 21% Zr, 19% W and 17% O). The lowest vibration that adds 0.1 or more is at 33 cm⁻¹ (68% Zr and 30% W), and adds 0.45. The polar vibrations' mean frequency, weighted by what each adds and taken over inverse squares, is 154 cm⁻¹.", "The lowest optical vibration's kinetic energy is 68% Zr and 30% W, and the highest one's 99% O.", "Where the gap without exact exchange is narrow or closed, as it is here, HSE06's electronic permittivity can be far off.", "The structure's symmetry forbids piezoelectricity.", "For comparison, the crystal was relaxed again and calculated wholly in PBEsol, with a U of 3.9 eV on Mn and 6.2 eV on W. Its volume there is the same. Its gap on the k-mesh is then 1.29 eV. That gives a mean electronic permittivity of 6.15 and a static one of 27.1, with the lowest vibration at 40 cm⁻¹. That relaxation, and any run in PBEsol with phonons or Berry phases, count in this record's times, but not in its values."]}, "run_times": {"this_property": ["r²SCAN+U finite-difference Γ-point phonons with their ground state (24 atoms, 90 k-points, spin-polarised): 15 min on 16 vCPUs (Intel Xeon).", "r²SCAN+U single point with Berry-phase polarisation, 22 runs (24 atoms, 192 k-points, spin-polarised): 29 s to 2.4 min each on 16 vCPUs, summing to 22 min.", "HSE06 single point (24 atoms, 30 k-points, spin-polarised): 2.6 min on 16 vCPUs (AMD EPYC).", "HSE06 DFPT permittivity and Born charges with their ground state (24 atoms, 30 k-points, further k-points of its own for the field's response, spin-polarised): 9.1 min on 32 vCPUs (AMD EPYC).", "PBEsol+U single point, 4 runs (24 atoms, spin-polarised): from 18 s (24 k-points, light settings) to 35 s (36 k-points) on 4 vCPUs (Intel Xeon), summing to 1.7 min.", "PBEsol+U single point (24 atoms, 144 k-points, spin-polarised): 15 s on 16 vCPUs (AMD EPYC).", "PBEsol+U search for the lowest filling of the orbitals, 2 runs (24 atoms, 12 k-points, spin-polarised, light settings): 8 to 12 s each on 4 vCPUs (Intel Xeon).", "PBEsol+U relaxation (24 atoms, 36 k-points, spin-polarised, 6 steps): 12 s on 16 vCPUs (AMD EPYC).", "PBEsol+U single point with band energies, 3 runs (24 atoms, 144 k-points, spin-polarised): from 17 s (bands at 30 k-points) to 25 s (bands at 102 k-points) on 16 vCPUs (AMD EPYC), summing to 61 s.", "PBEsol+U DFPT Γ-point phonons, permittivity and Born charges with their ground state (24 atoms, 90 k-points, further k-points of its own for the field's response, spin-polarised): 3.7 min on 16 vCPUs (AMD EPYC).", "Together these used 17 vCPU-hours."]}}